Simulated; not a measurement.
{"formula": "RbEu(SO4)2", "space_group": "C2/c", "property": "band gap", "method": {"name": "HSE06, without phonons or spin–orbit coupling", "program": "dft", "known_error": "We have no test on trivalent europium, whose empty 4f level may set the gap, and in our tests on three chalcogenides of divalent europium, whose gaps start from 4f levels, HSE06 was 1 to 1.5 eV narrower than the measured gap."}, "notes": ["The least direct gap is taken within one spin.", "HSE06 with spin–orbit coupling isn't set up here for magnets.", "Spin–orbit coupling, which is left out, splits a partly filled f shell, and may change this gap markedly.", "Coordinates of k are in the reciprocal axes of the conventional cell.", "The remaining notes are on the crystal's structure and ground state.", "r²SCAN puts Eu's filled 4f levels too high, which narrows the gap of a compound of divalent Eu or closes it, and its volume can be 5% too small. It also binds trivalent Eu too weakly, by about 0.6 eV for each Eu atom beyond its usual error, in our test against measurement.", "r²SCAN can choose the wrong magnetic order, or give one to a crystal that really has none."], "caution": "The crystal's structure or ground state is in some doubt; see the notes after the results.", "values": {"band_gap_eV": 2.88, "gap_type": "indirect", "valence_top_at": "Γ", "conduction_bottom_at": "zone-boundary point k = (0.5, 0.5, 0)", "least_direct_gap_eV": 2.92, "least_direct_gap_at": "Γ", "band_gap_with_spin_orbit_eV": null}, "structure": {"cell": {"a": 13.48, "b": 5.395, "c": 9.569, "beta": 102.47}, "sites": [["Rb", "4c", 0.25, 0.25, 0], ["Eu", "4e", 0, 0.1733, 0.25], ["S", "8f", 0.0867, 0.2655, 0.612], ["O", "8f", 0.0221, 0.1959, 0.9092], ["O", "8f", 0.1061, 0.4928, 0.1848], ["O", "8f", 0.1169, 0.2792, 0.4724], ["O", "8f", 0.1443, 0.0654, 0.7017]], "relaxed_in": "r²SCAN", "starting_structure": "a calculated one from the Materials Project"}, "ground_state": {"method": "r²SCAN", "program": "dft", "energy_above_hull_meV_per_atom": 0, "band_gap_eV": 0.51, "magnetic_order": "ferromagnetic", "kind_of_order_is_decided_in_this_method": false}, "notes_on_the_results": {"notes": ["Both edges belong to the majority spin.", "The remaining notes are on the crystal's structure and ground state.", "Learned potentials relaxed some other structures of this formula and put them higher, and DFT didn't calculate them, so one may still be lower.", "Its Eu has a moment of about 6 μB, which marks it as trivalent, or nearly so. The real trivalent ion has no moment in its ground state, since its orbital moment, which is left out here, cancels its spin. r²SCAN also puts its one empty majority-spin 4f level at or just above the Fermi level, which closes any real gap or makes it far too narrow.", "The magnetic order is undecided, since the lowest states are too close to rank with confidence."]}, "run_times": {"this_property": ["HSE06 single point with band energies (24 atoms, 30 k-points, bands at 9 k-points, spin-polarised): 1.7 min on 16 vCPUs (AMD EPYC)."]}}